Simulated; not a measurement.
{"formula": "Fe2AlB2", "space_group": "Cmmm", "property": "a calculation that gave no result", "of": {"calculation": "a search for hops in a learned potential", "settings": {"ion": "B", "by": "interstitial"}}, "method": {"name": "a search for hops in a learned potential, for the crystal as relaxed in r²SCAN", "program": "UPET 0.3.1, and the DFT code"}, "notes": ["The remaining notes are on the crystal's structure and ground state.", "r²SCAN puts the magnetic metals Cr, Fe and Co too low in energy beside many of their compounds, so one that has been made can seem unstable, most of all where that element is among its competing phases.", "r²SCAN can give a metal moments that are too large, or that the real one lacks, and can choose the wrong order."], "caution": "Some of these results are doubtful; see the notes after them.", "structure": {"cell": {"a": 2.89, "b": 10.939, "c": 2.864}, "sites": [["Fe", "4i", 0, 0.1472, 0], ["Al", "2c", 0.5, 0, 0.5], ["B", "4j", 0, 0.2943, 0.5]], "relaxed_in": "r²SCAN", "starting_structure": "a measured one from the Crystallography Open Database"}, "ground_state": {"method": "r²SCAN", "program": "dft", "energy_above_hull_meV_per_atom": 5, "magnetic_order": "ferromagnetic"}, "notes_on_the_results": {"notes": ["No barrier is given for interstitial B, since the search in the learned potential failed to reach the saddle of a hop that may decide the barrier. So DFT had no sound path to calculate. The search ran in the learned potential PET-OMat, in a supercell of 60 atoms that repeats every 8.7 Å, with the crystal's lattice held. The interstitial and its saddles were then relaxed again in a cell of 240 atoms (14.0 Å), whose energies are given. The interstitial can rest in several forms. Form A is at (0.00, 0.00, 0.00), with 2 Fe at 1.77 Å and 4 Al at 2.16 Å. Form B, which is 0.77 eV higher, is at (0.50, 0.06, 0.00), with 2 Fe at 1.91 Å, 2 B at 1.94 Å and 2 Al at 2.02 Å. Energies are counted from the interstitial's lowest form. The interstitial's lowest hops are one from form A to form A, of 2.86 Å along c, with its saddle at 0.78 eV; one from form B to form B, in which 2 atoms move together, by 2.14 and 2.14 Å, at 1.36 eV; one from form A to form B, in which 2 atoms move together, by 3.03 and 2.14 Å, at 1.36 eV; one from form A to form B, in which 2 atoms move together, by 3.27 and 3.03 Å, at 1.60 eV; another from form A to form B, in which 2 atoms move together, by 3.27 and 3.03 Å, at 1.60 eV. Of 40 candidate hops, 10 were followed to a saddle, and 1 of those proved to be several hops in a row. As the potential relaxes them, without DFT, the hops that it followed to a saddle cross the crystal along c at 0.78 eV, which is at best an upper limit. That figure doesn't count as a value. Halfway along, and roughly relaxed by the potential in the smaller cell, one hop whose saddle wasn't reached lies at 0.63 eV (though its saddle is probably over 0.74). The search broke down there, so that is no result. Its band had its highest image at 51.32 eV when given up, which is no result either. Every barrier, place, length and energy here, but the perfect crystal's, comes from structures that the learned potential relaxed and DFT didn't. Fixed settings of the search for hops, unless a run says otherwise: BFGS relaxes the defect's forms to 0.015 eV/Å or for 150 steps, whichever comes first. A band starts with 5 to 9 images between its ends, and has springs of 1 eV/Å² and the improved tangent. FIRE moves it to 0.3 eV/Å or for 25 steps, and then, with its top image climbing and looser limits for the others, to 0.04 eV/Å or for 80 steps. A band that passes a resting place is split there. A top image that hasn't settled is then moved on its own, by BFGS. A hop is given up if its ends relax to other places, if over 0.12 eV/Å is left on its top image, or if an atom jumps over 2.2 Å between images. In a larger cell BFGS relaxes each form and saddle to 0.01 eV/Å or for 110 steps, with a saddle kept from moving along its band. Any band still running 120 minutes into the search is stopped, and so is any relaxation at 180 minutes. Within one search, any second potential only recalculates the energies, with no atom moved, and its figures aren't given here.", "In hindsight, the atoms don't move in step in the hop whose moves are 3.27 and 3.03 Å, though they're said to move together. At the top of its path, at least one of them has under a third of the fastest one's pace, for the length of its move.", "The remaining notes are on the crystal's structure and ground state.", "The crystal lies 5 meV per atom above another structure of this formula, one from our own calculations in space group Pbam."]}, "run_times": {"this_calculation": ["The learned potential PET-OMat, relaxations and nudged elastic bands for an interstitial's hops (61 atoms, at least 10 paths, minima and saddles relaxed again with 241 atoms): 1.7 h on 16 vCPUs (AMD EPYC)."]}}